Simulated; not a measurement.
{"formula": "SrZn2Ge2", "space_group": "I4/mmm", "property": "relaxed structure and formation energy", "method": {"name": "r²SCAN", "program": "dft", "known_error": "On alloys and other crystals with few anions or none in our tests, it missed measured formation enthalpies by 0.05 eV per atom and volumes by 1.5% on average. Its competing phases and elements may have used any of our builds. Put on one zero, their energies agreed within 0.13 meV per atom in nine of ten, but about one magnetic run in fifty ended in another state."}, "notes": ["A learned potential took the relaxation's first steps, and DFT finished it. No distortion of lower symmetry was looked for, except any that an order of spins or orbitals brings, so the crystal may be unstable against one.", "The hull is built from a list of measured and predicted phases of these elements, in the same method. Most of those were relaxed by a learned potential and then loosely by DFT, which in a few left the potential's cell as it was.", "The states at the Fermi level are averaged over about 0.1 eV.", "A crystal with this formula and space group has been made, but this one began from another, predicted structure, and needn't have the same arrangement of atoms.", "The formation energy is relative to fcc Sr (ferromagnetic in r²SCAN, unlike the real metal; the moments lower that metal by about 8 meV per Sr atom), hcp Zn and diamond Ge."], "values": {"formation_energy_eV_per_atom": -0.341, "energy_above_hull_meV_per_atom": 81, "cohesive_energy_eV_per_atom": 2.84, "band_gap_eV": 0.0, "states_at_fermi_level_per_eV_per_atom": 0.32, "unenhanced_sommerfeld_coefficient_mJ_per_K2_per_mol_of_atoms": 0.75, "density_g_per_cm3": 5.89, "volume_Å3_per_atom": 20.51, "magnetic_order": "none", "dimensions_of_bonding": 3, "is_polar": false, "nearest_neighbours_Å": {"Zn–Zn": 2.47, "Zn–Ge": 2.61, "Sr–Zn": 3.36}, "neighbours": {"Sr": "8 Zn at 3.36 Å and 8 Ge at 3.44 Å", "Zn": "1 Zn at 2.47 Å, 4 Ge at 2.61 Å and 4 Sr at 3.36 Å", "Ge": "4 Zn at 2.61 Å, 4 Ge at 3.12 Å and 4 Sr at 3.44 Å [distorted cuboctahedron]"}, "lowest_mixture_of_other_formulas": [{"formula": "Sr2Zn5Ge3", "space_group": "P4mm", "share_of_atoms": 0.571, "formation_energy_eV_per_atom": -0.419, "structure_is_by_analogy": true}, {"formula": "Sr3Zn4Ge4", "space_group": "Immm", "share_of_atoms": 0.314, "formation_energy_eV_per_atom": -0.53, "structure_is_from": "Alexandria"}, {"formula": "Ge", "share_of_atoms": 0.114}], "energy_above_that_mixture_meV_per_atom": 65}, "measured": ["Measured: band gap 0 eV (metallic, no gap)."], "structure": {"cell": {"a": 4.411, "c": 10.539}, "sites": [["Sr", "2a", 0, 0, 0], ["Zn", "4e", 0, 0, 0.3828], ["Ge", "4d", 0, 0.5, 0.25]], "relaxed_in": "r²SCAN", "before_relaxation": {"source": "a calculated one from the Alexandria database", "space_group": "I4/mmm", "cell": {"a": 4.423, "c": 10.819}, "sites": [["Sr", "2a", 0, 0, 0], ["Zn", "4e", 0, 0, 0.3849], ["Ge", "4d", 0, 0.5, 0.25]]}}, "notes_on_the_results": {"notes": ["The crystal lies 81 meV per atom above another structure of this formula, one built by analogy with a form of SrZn₂Sn₂, in space group P4/nmm. That structure has a formation energy of −0.422 eV per atom and 20.2 Å³ per atom, and is listed with 10 atoms in its primitive cell. On its own mesh of k-points, that structure's gap is zero in r²SCAN.", "No lower state came from starting with parallel spins."]}, "run_times": {"relaxation_and_ground_state": ["The learned potential PET-MAD, first guess at the structure, which DFT may not use (5 atoms): 13 s on 4 vCPUs (AMD EPYC).", "r²SCAN single point, 5 runs (5 atoms): from 6 s (128 k-points, spin-polarised) to 9 s (864 k-points) on 4 vCPUs, summing to 36 s.", "r²SCAN relaxation, 2 runs (5 atoms): 10 s (400 k-points, 4 steps) and 18 s (864 k-points, 6 steps) on 4 vCPUs (AMD EPYC).", "r²SCAN single point with band energies (5 atoms, 512 k-points, bands at 199 k-points): 15 s on 4 vCPUs (AMD EPYC).", "Together these used 6.1 vCPU-minutes."]}}